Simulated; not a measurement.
{"formula": "Ta2MnB2", "space_group": "P4/mbm", "property": "electric field gradients and quadrupole couplings", "method": {"name": "r²SCAN", "program": "dft", "known_error": "In our tests on 74 crystals, none a known magnet or with a U, 83 quadrupole couplings lay typically 10% from the measured ones, but small ones can be far off, and in four salts with nearly degenerate d orbitals Fe's Mössbauer splittings were mostly 1.6 to 3 times too large."}, "notes": ["The gradients are for atoms at rest. Vzz is the tensor's principal value of largest size. A coupling is the size of eQVzz/h, for the isotope's tabulated quadrupole moment Q (Stone, IAEA, INDC(NDS)-0833, 2021).", "Spin–orbit coupling is left out, which can move the gradients at and beside Ta. In our tests it moved some heavy elements' by next to nothing, and Bi's in Bi₂Se₃ by over half.", "The remaining notes are on the crystal's structure and ground state.", "r²SCAN can give a metal moments that are too large, or that the real one lacks, and can choose the wrong order."], "caution": "Some of these results are doubtful; see the notes after them.", "structure": {"cell": {"a": 5.821, "c": 3.304}, "sites": [["Ta", "4g", 0.18, 0.68, 0], ["Mn", "2b", 0, 0, 0.5], ["B", "4h", 0.3873, 0.8873, 0.5]], "relaxed_in": "r²SCAN", "starting_structure": "a calculated one, made by putting other elements into a structure from the Materials Project or the Crystallography Open Database and relaxing it with the learned potential PET-OMat"}, "values": {"sites": {"Ta": {"Vzz_1e21_V_per_m2": 6.55, "asymmetry": 0.5, "isotope": "181Ta", "quadrupole_coupling_size_MHz": 502, "highest_NQR_line_MHz": 105}, "Mn": {"Vzz_1e21_V_per_m2": -4.15, "asymmetry": 0.1, "isotope": "55Mn", "quadrupole_coupling_size_MHz": 33.1, "highest_NQR_line_MHz": 9.92}, "B": {"Vzz_1e21_V_per_m2": -0.26, "asymmetry": 0.31, "Vzz_axis": "along c", "isotope": "11B", "quadrupole_coupling_size_MHz": 0.259, "highest_NQR_line_MHz": 0.131}}}, "ground_state": {"method": "r²SCAN", "program": "dft", "energy_above_hull_meV_per_atom": 10, "magnetic_order": "antiferromagnetic"}, "notes_on_the_results": {"notes": ["By Löwdin's projections, B's p orbital along the axis of Vzz holds 0.96 electrons, and the two across it 0.92 each on average. These counts move charge from anions to cations, so they compare only between sites with like neighbours, and to about 0.03 electron. In our tests an imbalance of under 0.2 electron followed the gradient poorly.", "At Ta and Mn, a coarser mesh of k-points may change the gradient by up to a quarter, or by 0.04 × 10²¹ V/m² where it is small.", "The gradients are those of the magnetic state, whose order, uneven filling of the orbitals or slight distortion can give a site a gradient or an asymmetry that the structure's symmetry forbids. Where it makes a site's atoms differ, the largest is given. Vzz runs from −0.26 to −0.24 at B. An NQR line leaves out the hyperfine field of that order, which would split it."]}, "run_times": {"this_property": ["r²SCAN single point with electric field gradients, 2 runs (20 atoms, spin-polarised): 37 s (400 k-points) and 71 s (800 k-points) on 16 vCPUs (AMD EPYC).", "r²SCAN single point (20 atoms, 400 k-points, spin-polarised): 50 s on 16 vCPUs (AMD EPYC).", "Together these used 42 vCPU-minutes."]}}